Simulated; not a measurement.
{"formula": "La2CoScO6", "space_group": "Fm-3m", "property": "orbital make-up of the electronic states", "method": {"name": "r²SCAN+U (U = 2.3 eV on Co), with Löwdin's projections of the states", "program": "our DFT code", "known_error": "In our tests on eleven compounds of Cr to Ni, VASP's U, which acts on other orbitals than our DFT code's, gave the d states 1 to 9 points more of the valence edge, in one made the lowest empty state another band's, and moved the d states' centre up by up to 0.4 eV and the anion's p down by up to 0.6 in the five where those were compared, while another choice of orbitals often changes a share by 10 to 60% of itself."}, "notes": ["Our DFT code projects the states on free atoms' orbitals, made orthogonal by Löwdin's method, and our own script averages over energy, so counts and shares are approximate.", "A shell's centre is the mean energy of the middle 80% of its filled states, over all its element's atoms, and its marks are the means around their 10% and 90% points. Its count includes its share of the bonds, so a formally empty shell has one too.", "What a shell has below the lowest energy that is counted, as in the 2s bands of N, O and F, is left out, so its count can be short.", "Energies are from the valence-band top, and states are counted down to −12 eV. A shell may have gaps between its marks, so its centre is a mean and needn't be a level. Weight in a distant band can pull a mark far out, and the centre too.", "The U lowers the filled states of the shell that it acts on and raises the empty ones, so these figures depend on its size.", "The shares of the highest filled and the lowest empty state are means over any states that are degenerate with them. Those within 0.3 eV can differ, since a flatter band nearby can outweigh that state.", "The rest of the states lies in shells that aren't named, such as most elements' outer s, or in no orbital, as between the atoms. Most metals' empty p shells aren't projected on, so their neighbours' counts and shares take in part of that weight.", "The d shells of La and Sc are wide enough to take in part of the neighbours' states, so their weight in the filled states can be too high.", "The f shell of La is empty in the free atom, so its count is mixed in from other states, and its weight in the filled states depends much on the projection.", "r²SCAN puts the empty f levels of La too low, so their share of the lowest empty states can be too high.", "The remaining notes are on the crystal's structure and ground state.", "In a compound of low-spin Fe, Co or Ni without moments, the gap in r²SCAN+U can be too wide as well as too narrow."], "structure": {"cell": {"a": 7.802}, "sites": [["La", "8c", 0.25, 0.25, 0.25], ["Co", "4a", 0, 0, 0], ["Sc", "4b", 0.5, 0.5, 0.5], ["O", "24e", 0.2408, 0, 0]], "relaxed_in": "r²SCAN+U (U = 2.3 eV on Co)", "starting_structure": "a calculated one from the Alexandria database"}, "values": {"filled_shells": {"La 5d": {"electrons_per_atom": 1.1, "centre_eV": -2.88, "lower_mark_eV": -4.5, "upper_mark_eV": -0.8}, "La 4f": {"electrons_per_atom": 0.2, "centre_eV": -1.88, "lower_mark_eV": -4.0, "upper_mark_eV": -0.4}, "Co 3d": {"electrons_per_atom": 7.1, "centre_eV": -1.93, "lower_mark_eV": -4.3, "upper_mark_eV": -0.1}, "Sc 3d": {"electrons_per_atom": 1.3, "centre_eV": -3.22, "lower_mark_eV": -4.7, "upper_mark_eV": -1.3}, "O 2p": {"electrons_per_atom": 4.9, "centre_eV": -2.56, "lower_mark_eV": -4.5, "upper_mark_eV": -0.7}}, "shares_within_0.3_eV_of_the_valence_band_top_percent": {"Co 3d": 56, "O 2p": 38, "La 5d": 3, "La 4f": 1, "the rest": 1}, "shares_within_0.3_eV_of_the_conduction_band_bottom_percent": {"Co 3d": 57, "O 2p": 15, "La 5d": 8, "Sc 3d": 7, "La 4f": 7, "the rest": 6}, "shares_of_the_highest_filled_state_percent": {"Co 3d": 58, "O 2p": 37, "La 5d": 3, "La 4f": 2, "the rest": 1}, "shares_of_the_lowest_empty_state_percent": {"La 5d": 65, "Co 3d": 23, "O 2p": 6, "Sc 3d": 5}}, "ground_state": {"method": "r²SCAN+U", "program": "our DFT code", "energy_above_hull_meV_per_atom": 44, "magnetic_order": "none"}, "notes_on_the_results": {"notes": ["The remaining notes are on the crystal's structure and ground state.", "The crystal lies 44 meV per atom above another structure of this formula, one from our own calculations in space group P2_1/c."]}, "run_times": {"this_property": ["Our DFT code, r²SCAN+U single point with density of states (10 atoms, 6×6×6 k-mesh, 12×12×12 k-mesh for the density of states): 20 s on 4 vCPUs (AMD EPYC)."]}}